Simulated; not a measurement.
{"material": "amorphous Zn₄₂Ge₃₀W₂₀In₈ oxide", "nominal_atomic_percent": {"Ge": 10.95, "In": 2.92, "O": 63.5, "W": 7.3, "Zn": 15.33}, "how_its_cells_were_made": "The learned potential PET-MAD-S 1.6 cooled 6 melts of about 100 atoms (starting temperature 2900 to 3500 K) at 65 to 78 K/ps, with its pressure corrected to DFT's, to 45% of their starting temperature, and then to 300 K in a few ps. VASP, in r²SCAN+rVV10 without spin, then relaxed each glass's atoms and volume at 0 K. Springs kept the hot anions from pairing. So fast a quench leaves more disorder than a real glass has, and the composition may really crystallise or unmix.", "cell": "Number 6 of 6. One cell's values scatter about the glass's.", "atoms_in_the_cell": {"Ge": 11, "In": 4, "O": 64, "W": 7, "Zn": 15}, "structure": {"method": "A learned potential's quench, last relaxed in r²SCAN+rVV10 by our DFT code.", "cubic_cell_side_angstrom": 11.037, "positions_angstrom": {"Ge": [[6.98, 10.94, 0.56], [2.15, 1.51, 0.26], [10.52, 7.89, 8.1], [2.55, 7.05, 0.55], [0.58, 6.99, 5.46], [7.27, 1.08, 7.0], [4.04, 3.5, 2.24], [1.3, 5.4, 2.7], [0.72, 5.43, 9.73], [4.43, 4.19, 5.32], [10.22, 1.76, 6.0]], "In": [[8.98, 10.6, 9.43], [10.41, 2.95, 0.44], [10.96, 1.23, 3.22], [9.69, 4.52, 4.04]], "O": [[7.26, 2.77, 3.74], [7.86, 3.64, 0.14], [8.15, 8.97, 5.12], [11.02, 10.56, 10.05], [10.29, 0.31, 5.04], [5.18, 8.58, 3.84], [4.03, 6.5, 8.55], [2.18, 5.55, 10.75], [3.02, 4.22, 6.3], [1.29, 2.57, 10.18], [6.26, 5.57, 7.45], [3.38, 2.24, 1.28], [0.44, 1.81, 7.24], [3.38, 2.1, 8.36], [0.65, 1.26, 1.23], [9.27, 2.21, 2.06], [8.29, 4.71, 2.45], [9.42, 6.64, 3.65], [1.19, 6.97, 1.79], [2.49, 8.55, 10.76], [4.2, 3.06, 3.94], [0.51, 9.26, 7.77], [8.35, 4.85, 5.66], [2.87, 0.13, 10.56], [4.1, 7.15, 1.41], [1.24, 4.79, 8.21], [2.04, 7.22, 6.38], [3.02, 4.95, 2.48], [8.41, 10.89, 7.5], [5.68, 0.28, 7.77], [10.74, 10.09, 2.66], [2.93, 10.26, 7.89], [4.95, 0.3, 3.44], [8.95, 8.51, 8.6], [10.36, 4.79, 10.53], [8.5, 9.94, 0.38], [6.31, 6.43, 2.7], [5.67, 3.77, 1.71], [0.72, 5.56, 4.4], [2.01, 1.16, 3.75], [4.72, 5.8, 4.67], [5.88, 9.61, 0.82], [8.63, 2.3, 6.49], [8.51, 6.83, 0.73], [2.96, 9.76, 5.05], [8.47, 4.61, 8.47], [0.17, 4.19, 2.24], [3.82, 1.06, 5.81], [7.86, 8.64, 2.61], [7.02, 0.52, 9.98], [9.51, 1.72, 9.92], [6.83, 1.27, 1.59], [6.83, 2.56, 8.02], [0.24, 7.11, 9.47], [6.15, 8.23, 7.12], [5.03, 8.81, 9.5], [6.85, 6.82, 9.81], [6.77, 0.49, 5.42], [5.85, 3.43, 5.93], [10.7, 2.86, 4.69], [0.38, 8.52, 4.67], [2.78, 7.39, 3.71], [2.74, 9.91, 2.31], [10.33, 6.84, 6.68]], "W": [[7.48, 3.06, 2.01], [8.06, 6.9, 2.5], [3.96, 0.66, 7.51], [7.41, 4.28, 7.07], [5.57, 7.4, 8.59], [3.23, 10.91, 3.73], [4.46, 7.07, 3.31]], "Zn": [[0.16, 1.36, 9.08], [7.96, 8.96, 6.96], [5.75, 1.8, 4.5], [1.93, 9.18, 6.49], [6.59, 9.8, 4.46], [10.56, 10.42, 0.85], [1.22, 8.75, 2.92], [7.65, 2.38, 9.76], [4.09, 9.7, 0.08], [2.74, 5.8, 7.41], [8.38, 5.37, 10.32], [9.73, 9.53, 4.33], [1.91, 3.11, 7.53], [7.24, 8.26, 0.08], [1.64, 9.72, 9.45]]}}, "density": {"method": "The volume that VASP's r²SCAN+rVV10 gave after the learned potential's quench.", "known_error": "It was 4% from the measured density (root mean square) in 45 oxide glasses and dense films.", "g_per_cm3": 5.62}, "thermal_conductivity": {"method": "Calculated by the harmonic theory of Allen and Feldman, in r²SCAN+rVV10 without spin, by our plane-wave PAW DFT code. That relaxed the cell's atoms again at its volume, to 0.003 eV/Å, and found its force constants by perturbation theory, at 500 eV and Γ. They were interpolated to 4×4×4 wavevectors, with the long-ranged forces of the Born charges. A mode's diffusivity sums its couplings to the others by the heat flux, and we gave that sum's delta function a Gaussian's standard deviation of 1 meV, which is four spacings of the lower half of the modes. The modes have Bose–Einstein statistics, and the structure is frozen at every temperature. Anharmonicity, the long free paths of sound waves, any electrons' heat and a film's interfaces are left out.", "known_error": "It usually reads low, and it failed its check on films. For about 55 bulk oxide glasses at room temperature, it gave a median 0.8 of the measured value, and 0.65 to 1.1 for eight in ten. About a quarter of those were measured as diffusivities, which we multiplied by our own heat capacities. For 19 oxide and nitride films the median was 0.8 too, but that range was 0.5 to 1.6, and it predicted the changes between one laboratory's films no better than assuming none. In–Zn and In–Ga–Zn oxides read 0.45 to 0.75, and no oxide of Hf or Zr could be checked. Other temperatures are nearly unchecked, and the cold values can be much lower still, as Si₃N₄'s was at 100 K.", "cautions": ["Some of these results are doubtful; see the notes after them."], "at_300_k_w_per_m_k": 0.639, "along_x_y_and_z_at_300_k_w_per_m_k": [0.623, 0.611, 0.683], "by_temperature_w_per_m_k": {"100 K": 0.384, "150 K": 0.492, "200 K": 0.56, "250 K": 0.606, "300 K": 0.639, "400 K": 0.682, "500 K": 0.706, "600 K": 0.722}, "notes_on_the_results": {"cautions": ["In this cell, some interpolated modes away from Γ are imaginary, and are left out."]}}, "dielectric_response": {"method": "Perturbation theory in r²SCAN+rVV10 by our DFT code, on a shifted 2×2×2 mesh, with the ions' part from the harmonic modes at Γ. One soft mode can dominate that part in a cell.", "known_error": "These weren't themselves checked against measurements. In 356 oxide cells both constants were a median 2% above those of a method in VASP, whose static constant erred by about 25% against measured oxides. That one was 1.6 to 1.8 times too high for five of nine films with much La or Zr, and only 0.4 to 0.6 of the four highest measured constants, those of Nb₂O₅, SrTa₂O₆, LaLuO₃ and a bismuth borate.", "electronic_dielectric_constant": 3.64, "static_dielectric_constant": 11.8, "mean_born_charges_e": {"Ge": 3.53, "In": 3.35, "O": -1.91, "W": 5.22, "Zn": 2.24}}, "run_times": ["r²SCAN+rVV10 relaxation, perturbation theory with a field and Allen–Feldman sums in our DFT code (101 atoms): 624 s on 16 vCPUs (AMD EPYC)."]}